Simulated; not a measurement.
{"series": "Loss of CO from Pt(CO)ₙ as a neutral molecule, in the gas", "what_changes": "the number of ligands, n", "about": "These values are gathered from the members' own records, and the series may have further members that aren't given here. A pair of members is compared in the methods that have both. The methods disagree on it if two put it in opposite orders, each by more than any stated margin, and it's otherwise too close to tell if one is within that margin. Signs are counted likewise. A percentage is null where the mean size is within the margin. Agreement between methods doesn't show that they're right.", "quantities": [{"quantity": "the reaction's enthalpy at 298 K, in kJ/mol", "methods_and_checks": ["Single points, in Gaussian bases, on PBE0-D3(BJ) structures, with shared vibrational and spin–orbit terms. CCSD(T) is in a triple-zeta basis, with MP2's correction to quadruple zeta. A member may never have been made. The check that follows covers only the members that are marked as within it. On 25 measured binding enthalpies of neutral ligands (mostly CO on transition metals, and amines and ethers on group 13), ωB97M-V is off by a mean of 13 kJ/mol (12%), and misses the marks that were set beforehand."], "members": [{"member": "Pt(CO)4", "ωB97M-V": 46.6, "PBE0-D3(BJ)": 63.1, "r²SCAN-D4": 71.3, "ωB97M(2)": 59.9, "CCSD(T)": 45.8}, {"member": "Pt(CO)3", "ωB97M-V": 81.9, "PBE0-D3(BJ)": 99.9, "r²SCAN-D4": 110.9, "ωB97M(2)": 87.2, "CCSD(T)": 70.9}, {"member": "Pt(CO)2", "ωB97M-V": 190.7, "PBE0-D3(BJ)": 213.6, "r²SCAN-D4": 224.0, "ωB97M(2)": 203.1, "CCSD(T)": 191.0}], "agreement": {"margin": 4.0, "all methods": {"on_each_member's_sign": {"agree": 3, "disagree": 0}, "on_each_pair's_order": {"agree": 3, "disagree": 0}}, "PBE0-D3(BJ) against ωB97M-V": {"on_each_member's_sign": {"agree": 3, "disagree": 0}, "on_each_pair's_order": {"agree": 3, "disagree": 0}, "mean_difference": 19.1, "mean_absolute_difference_as_percent_of_the_mean_size": 18.0, "mean_absolute_difference_in_changes_between_members_as_percent_of_their_mean_size": 4.4}, "r²SCAN-D4 against ωB97M-V": {"on_each_member's_sign": {"agree": 3, "disagree": 0}, "on_each_pair's_order": {"agree": 3, "disagree": 0}, "mean_difference": 29.0, "mean_absolute_difference_as_percent_of_the_mean_size": 27.3, "mean_absolute_difference_in_changes_between_members_as_percent_of_their_mean_size": 6.0}, "ωB97M(2) against ωB97M-V": {"on_each_member's_sign": {"agree": 3, "disagree": 0}, "on_each_pair's_order": {"agree": 3, "disagree": 0}, "mean_difference": 10.3, "mean_absolute_difference_as_percent_of_the_mean_size": 9.7, "mean_absolute_difference_in_changes_between_members_as_percent_of_their_mean_size": 5.6}, "CCSD(T) against ωB97M-V": {"on_each_member's_sign": {"agree": 3, "disagree": 0}, "on_each_pair's_order": {"agree": 3, "disagree": 0}, "mean_difference": -3.83, "mean_absolute_difference_as_percent_of_the_mean_size": 3.8, "mean_absolute_difference_in_changes_between_members_as_percent_of_their_mean_size": 7.8}}}, {"quantity": "the length of the bond that breaks, in Å", "methods_and_checks": ["Relaxed in PBE0-D3(BJ), in the DFT code. On 33 measured gas-phase bond lengths, PBE0-D3(BJ) is off by a mean of 0.009 Å (0.5%), and passes the marks that were set beforehand."], "members": [{"member": "Pt(CO)4", "PBE0-D3(BJ)": 1.951}, {"member": "Pt(CO)3", "PBE0-D3(BJ)": 1.922}, {"member": "Pt(CO)2", "PBE0-D3(BJ)": 1.888}]}]}